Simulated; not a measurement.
{"reaction": "Ru(vtms)(CO)4 → Ru(vtms)(CO)3 + CO", "what": "Loss of CO from tetracarbonyl(vinyltrimethylsilane)ruthenium as a neutral molecule, in the gas", "ligands": {"vtms": "vinyltrimethylsilane", "CO": "carbonyl"}, "about": "Each species is calculated as one uncharged molecule in vacuum, in its lowest form found, whatever its form in a real solid, liquid or vapour. Molecules are chosen to fill series, and some have never been made.", "series": ["Loss of CO from Ru(CO)4Z (Z neutral) as a neutral molecule, in the gas"], "method": {"program": "The DFT code, in Gaussian basis sets, with all electrons and scalar relativity (X2C).", "structures": "Shapes, conformers and spins were searched with the learned potential OrbMol-v2. The lowest few of each spin were then relaxed in PBE0-D3(BJ), which also gave the harmonic vibrations. That used x2c-TZVPPall on C and H, and the energies' basis on other atoms.", "energies": "Single points on those structures, each with a search for lower electronic states, in x2c-TZVPPall (quadruple zeta from K on) with added diffuse functions, and with no counterpoise correction. Open shells are unrestricted, and so is a singlet where that lowers it. Each species has the spin that is lowest in ωB97M-V, which is the main method. ωB97M(2) is a double hybrid. Its second-order term can fail badly for a partly filled d shell, above all in the first row.", "CCSD(T)": "On restricted Hartree–Fock orbitals, in x2c-TZVPPall, plus MP2's change on going to x2c-QZVPPall with added diffuse functions. Hf to Hg instead have cc-pwCVTZ-PP and cc-pwCVQZ-PP, with core potentials. The valence is correlated, with any shells just under it, and the rest is frozen. It isn't extrapolated to a complete basis.", "thermal_terms": "An ideal gas at 1 bar, of rigid rotors with PBE0-D3(BJ)'s unscaled harmonic vibrations. The entropy of modes under about 100 cm⁻¹ is damped by Grimme's formula. Only one conformer counts, so entropies and free energies of floppy molecules are rough. All the methods share these terms, and the spin–orbit shift.", "charges_and_bond_orders": "Intrinsic charges and spin populations come from the DFT code's own form of intrinsic atomic orbitals, and bond orders are Wiberg–Mayer indices in similar orbitals.", "spin_orbit_coupling": "Its shift is that of self-consistent two-component PBE0, in a triple-zeta basis with spin–orbit core potentials on heavy atoms. A light degenerate radical has its first-order lowering instead, and a free F, Cl or Br atom has its hydride's shift plus that lowering (an atom's from the DFT code's built-in PBE atom)."}, "check_against_measurements": "On 25 measured binding enthalpies of neutral ligands (mostly CO on transition metals, and amines and ethers on group 13), ωB97M-V is off by a mean of 13 kJ/mol (12%), and misses the marks that were set beforehand. Its changes between like molecules are 52% off, and 23 of the 27 clear ones have the right sign. The other methods' mean errors are PBE0-D3(BJ) 14% (a miss), r²SCAN-D4 17% (a miss), ωB97M(2) 27% (a miss), CCSD(T) 9.9% on 18. CCSD(T)'s leaves out 2 cases with a free Cu atom or opposed spins, withheld by a rule made after this check showed that such values can be far off.", "check_of_the_search": "Of 139 random reactions that were searched again, with 2.5 times the effort and other random starts, 0 of 263 species and 2 of 32 saddles came out over 4 kJ/mol lower. The largest fall in a barrier was 41 kJ/mol (13%). The reaction enthalpies moved by a mean of 0.1 kJ/mol (0.04%). That leaves out 1 whose repeat hadn't ended.", "products_less_reactants": {"enthalpy_at_298_K_kJ_per_mol": {"ωB97M-V": 115.7, "PBE0-D3(BJ)": 132.3, "r²SCAN-D4": 136.7, "ωB97M(2)": 123.1, "CCSD(T)": 118.2}, "agreement": "The 5 values agree on its sign. They span 21 kJ/mol, or 18% of ωB97M-V's.", "its_parts_kJ_per_mol": {"ωB97M-V electronic energy": 124.4, "spin–orbit shift": -0.2, "PBE0-D3(BJ) zero-point energy": -9.9, "heating to 298 K": 1.4}, "PBE0-D3(BJ)_entropy_at_298_K_J_per_mol_K": 145, "ωB97M-V_Gibbs_energy_at_1_bar_kJ_per_mol": {"298 K": 72, "500 K": 42, "700 K": 11}, "D3(BJ)_dispersion's_part_of_PBE0's_value_kJ_per_mol": 7.7}, "the_broken_bond_in_PBE0-D3(BJ)": {"ligand": "CO", "distances_Å": {"Ru–C": 1.935}, "bond_order": 0.79, "relaxed_force_constant_N_per_m": 240, "ligand's_intrinsic_charge_e": -0.04, "ligand's_Bader_charge_e": -0.11, "electronic_energy_to_part_the_unrelaxed_fragments_kJ_per_mol": 203, "their_relaxation_afterwards_kJ_per_mol": {"the rest": -61, "the ligand": -1}}, "ceilings_on_the_rate": {"method": "A rough ceiling, as no path was searched: the equilibrium constant, times the rate at which the two products would rejoin if every collision of hard spheres 5 Å across did so, and at most kT/h. A barrier to rejoining, a change of spin or the need to line up makes the real rate lower, perhaps by powers of ten. It's the forward rate alone, in the high-pressure limit, so a small molecule at a reactor's pressure can be far slower, and a surface far faster. The rates aren't checked against measurements, and an error of 10 kJ/mol changes one 8-fold at 300 °C. The methods share their entropies, whose error can be tenfold too, and isn't in the spread.", "200 °C": {"log10_of_the_rate_per_s": {"ωB97M-V": 4.8, "PBE0-D3(BJ)": 3.0, "r²SCAN-D4": 2.5, "ωB97M(2)": 4.0, "CCSD(T)": 4.6}, "spread_across_methods_in_powers_of_ten": 2.3, "in_ωB97M-V": {"set_by": "the products' parting", "ΔH_kJ_per_mol": 114, "log10_of_the_prefactor_of_exp(−ΔH/RT)_per_s": 17.5}}, "300 °C": {"log10_of_the_rate_per_s": {"ωB97M-V": 7.1, "PBE0-D3(BJ)": 5.5, "r²SCAN-D4": 5.1, "ωB97M(2)": 6.4, "CCSD(T)": 6.8}, "spread_across_methods_in_powers_of_ten": 1.9, "in_ωB97M-V": {"set_by": "the products' parting", "ΔH_kJ_per_mol": 114, "log10_of_the_prefactor_of_exp(−ΔH/RT)_per_s": 17.4}}, "400 °C": {"log10_of_the_rate_per_s": {"ωB97M-V": 8.6, "PBE0-D3(BJ)": 7.3, "r²SCAN-D4": 7.0, "ωB97M(2)": 8.0, "CCSD(T)": 8.4}, "spread_across_methods_in_powers_of_ten": 1.6, "in_ωB97M-V": {"set_by": "the products' parting", "ΔH_kJ_per_mol": 113, "log10_of_the_prefactor_of_exp(−ΔH/RT)_per_s": 17.3}}}, "species": [{"species": "Ru(vtms)(CO)4", "name": "tetracarbonyl(vinyltrimethylsilane)ruthenium", "formula": "C9H12O4RuSi", "spin": "singlet", "spins_tried": ["singlet", "triplet"], "starts_relaxed": {"by the learned potential": 38, "by DFT, until clearly higher": 3}, "in_PBE0-D3(BJ)": {"bonds_to_the_centre": [{"ligand": "vtms", "count": 1, "binds": "by 2 of its 2 possible donor atoms", "distances_Å": {"Ru–C": [2.219, 2.246]}, "sum_of_those_bonds'_orders": 0.8, "ligand's_intrinsic_charge_e": -0.27}, {"ligand": "CO", "count": 3, "distances_Å": {"Ru–C": 1.934}, "bond_order": 0.8, "relaxed_force_constant_N_per_m": 241, "ligand's_intrinsic_charge_e": -0.05}, {"ligand": "CO", "count": 1, "distances_Å": {"Ru–C": 1.921}, "bond_order": 0.83, "relaxed_force_constant_N_per_m": 260, "ligand's_intrinsic_charge_e": -0.11}], "angles_degrees": {"C–Ru–C": [89, 91, 92, 111, 177], "C–Ru–vtms": [86, 92, 125]}, "centre's_charge_e": {"intrinsic": 0.57, "Bader": 0.75}, "dipole_moment_D": 1.44, "highest_filled_level_eV": -6.61, "orbital_gap_eV": 5.15, "zero_point_energy_kJ_per_mol": 496.6, "entropy_at_298_K_J_per_mol_K": 605, "strongest_harmonic_infrared_bands_[cm⁻¹,km/mol]": [[633, 130], [864, 195], [2096, 1122], [2117, 1814], [2196, 205]], "atoms_Å": "Ru 0.000 0.000 0.000; C -0.297 0.065 2.198; C -0.669 1.332 1.680; Si -2.413 2.020 1.698; C -2.995 2.577 0.008; C -2.380 3.514 2.833; C -3.597 0.751 2.408; H -1.064 -0.635 2.508; H 0.641 -0.060 2.726; H 0.083 2.113 1.783; H -3.145 1.738 -0.673; H -2.270 3.253 -0.451; H -3.945 3.112 0.091; H -3.373 3.960 2.923; H -2.041 3.241 3.834; H -1.704 4.283 2.449; H -4.599 1.183 2.466; H -3.670 -0.158 1.811; H -3.300 0.469 3.421; C -1.756 -0.781 -0.215; O -2.766 -1.274 -0.370; C 1.750 0.759 0.324; O 2.768 1.210 0.544; C 0.780 -1.713 -0.384; O 1.254 -2.722 -0.620; C -0.206 1.030 -1.620; O -0.318 1.629 -2.582"}}, {"species": "Ru(vtms)(CO)3", "name": "tricarbonyl(vinyltrimethylsilane)ruthenium", "formula": "C8H12O3RuSi", "spin": "singlet", "spins_tried": ["singlet", "triplet"], "starts_relaxed": {"by the learned potential": 38, "by DFT, until clearly higher": 5}, "in_PBE0-D3(BJ)": {"bonds_to_the_centre": [{"ligand": "vtms", "count": 1, "binds": "by 2 of its 2 possible donor atoms", "distances_Å": {"Ru–C": [2.176, 2.179]}, "sum_of_those_bonds'_orders": 0.9, "ligand's_intrinsic_charge_e": -0.32}, {"ligand": "CO", "count": 2, "distances_Å": {"Ru–C": 1.933}, "bond_order": 0.84, "relaxed_force_constant_N_per_m": 232, "ligand's_intrinsic_charge_e": -0.14}, {"ligand": "CO", "count": 1, "distances_Å": {"Ru–C": 1.831}, "bond_order": 1.17, "relaxed_force_constant_N_per_m": 371, "ligand's_intrinsic_charge_e": 0.0}], "angles_degrees": {"C–Ru–C": [91, 92, 108], "C–Ru–vtms": [90, 121, 131]}, "centre's_charge_e": {"intrinsic": 0.58, "Bader": 0.73}, "dipole_moment_D": 2.73, "highest_filled_level_eV": -6.28, "orbital_gap_eV": 4.51, "zero_point_energy_kJ_per_mol": 473.3, "entropy_at_298_K_J_per_mol_K": 553, "strongest_harmonic_infrared_bands_[cm⁻¹,km/mol]": [[609, 62], [869, 204], [2079, 964], [2089, 902], [2154, 709]], "atoms_Å": "Ru 0.000 0.000 0.000; C 1.243 -0.321 1.758; C 0.841 1.048 1.716; Si -0.814 1.449 2.414; C -1.492 3.092 1.843; C -0.918 1.380 4.284; C -1.885 -0.004 1.780; H 0.749 -1.015 2.433; H 2.278 -0.583 1.568; H 1.579 1.808 1.483; H -1.540 3.175 0.758; H -2.495 3.252 2.245; H -0.859 3.902 2.214; H -0.363 2.208 4.730; H -1.954 1.448 4.627; H -0.495 0.449 4.668; H -1.838 -0.842 2.477; H -2.918 0.348 1.729; H -1.785 -0.485 0.770; C -1.004 1.188 -1.147; O -1.553 1.885 -1.865; C 1.517 0.286 -0.984; O 2.480 0.468 -1.571; C -0.183 -1.801 -0.696; O -0.210 -2.850 -1.137"}}, {"species": "CO", "name": "carbon monoxide", "formula": "CO", "smiles": "[C-]#[O+]", "spin": "singlet"}], "run_times": ["search over shapes, conformers and spins, with the learned potential OrbMol-v2, 3 runs (2 to 27 atoms): 11 to 376 s each on 4 vCPUs (AMD EPYC, Intel Xeon).", "PBE0-D3(BJ) relaxations and vibrations, in the DFT code, 2 runs (25 to 27 atoms): 616 to 652 s each on 16 vCPUs (AMD EPYC).", "single points in four functionals, with PBE0's charges and bond orders, in the DFT code, 2 runs (25 to 27 atoms): 140 to 178 s each on 16 vCPUs (AMD EPYC).", "PBE0-D3(BJ) relaxations and vibrations, in the DFT code (2 atoms): 6 s on 4 vCPUs (AMD EPYC).", "single points in four functionals, with PBE0's charges and bond orders, in the DFT code (2 atoms): 9 s on 4 vCPUs (AMD EPYC).", "PBE0 single points without and with spin–orbit coupling, in the DFT code, 2 runs (25 to 27 atoms): 24 to 25 s each on 8 vCPUs (AMD EPYC).", "CCSD(T) in a triple-zeta basis, and MP2 in a quadruple-zeta one, in the DFT code (27 atoms): 99 s on one H100.", "CCSD(T) in a triple-zeta basis, and MP2 in a quadruple-zeta one, in the DFT code (25 atoms): 53 s on one H200.", "PBE0 single points without and with spin–orbit coupling, in the DFT code (2 atoms): 3 s on 4 vCPUs (AMD EPYC).", "CCSD(T) in a triple-zeta basis, and MP2 in a quadruple-zeta one, in the DFT code (2 atoms): 3 s on 4 vCPUs (AMD EPYC).", "PBE0-D3(BJ) single points of the two unrelaxed fragments, in the DFT code (25 atoms): 39 s on 8 vCPUs (AMD EPYC)."]}